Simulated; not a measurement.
{"formula": "LiCl", "space_group": "Fm-3m", "property": "the electronic and static permittivities, Born charges and optical vibrations at Γ", "method": {"name": "the dielectric response, starting from the crystal as relaxed in B3LYP", "program": "our DFT code", "run_in": "B3LYP", "as_run": ["Our DFT code calculated the response to a field and the vibrations at Γ by perturbation theory in B3LYP, for the relaxed crystal."], "by_quantity": ["birefringence: B3LYP, of the electrons alone, at long wavelengths; in size", "refractive index: B3LYP, of the electrons alone, at long wavelengths"], "in_general": "Perturbation theory gives the electronic permittivity and, except in most magnets, the Born charges. Where it can't take the ground state's functional, another stands in. Harmonic vibrations give the ions' part. Against measurements, r²SCAN's electronic permittivity was typically 5% off (HSE06's 2%), at worst 31% high or 66% low, and the top frequency 3%. Across 120 crystals, r²SCAN's static permittivity was typically 4% off below 20, and 21% above. Our DFT code gives the electrons' response and force constants. A repeat uses VASP. Our own scripts take slopes where runs give only forces or Berry phases, impose symmetry and sum rules, find the modes, and apply Gonze and Lee's formulas."}, "notes": ["Our DFT code calculated the response to a field and the vibrations at Γ by perturbation theory in B3LYP, for the relaxed crystal."], "values": {"electronic_permittivity": 2.76, "static_permittivity": 22.3, "refractive_index": 1.662, "birefringence": 0, "lowest_optical_vibration_at_Γ_in_cm⁻¹": 134, "highest_vibration_at_Γ_without_the_longitudinal_shift_in_cm⁻¹": 134, "highest_vibration_at_Γ_with_the_longitudinal_shift_in_cm⁻¹": 380}, "structure": {"cell": {"a": 5.177}, "sites": [["Li", "4a", 0, 0, 0], ["Cl", "4b", 0.5, 0.5, 0.5]], "relaxed_in": "B3LYP", "starting_structure": "a measured one from the Crystallography Open Database"}, "notes_on_the_results": {"notes": ["Electronic permittivity ε∞, with the ions held: 2.76. Well below the gap and above the vibrations, the mean gives a refractive index of 1.662.", "Born charges in e, as means over directions: Li +1.19, Cl −1.19.", "Static permittivity, with the ions free and the cell held: 22.3. The ions' part comes from the vibration at 134 cm⁻¹, whose kinetic energy is 84% Li and 16% Cl.", "Optical vibrations at Γ, without the longitudinal shift, in cm⁻¹: 134* (×3). Those marked * are infrared-active. With the field that a long polar wave brings, the highest frequency in any direction is 380 cm⁻¹."]}, "run_times": {"this_calculation": ["Our DFT code, B3LYP DFPT Γ-point phonons with their ground state (2 atoms, 7×7×7 k-mesh): 42 s on 16 vCPUs (Intel Xeon).", "Our DFT code, B3LYP single point (2 atoms, 4×4×4 k-mesh): 2 s on 16 vCPUs (Intel Xeon).", "Our DFT code, B3LYP DFPT permittivity and Born charges with their ground state, 2 runs (2 atoms): 3 s (4×4×4 k-mesh) and 12 s (7×7×7 k-mesh) on 16 vCPUs (Intel Xeon).", "Together these used 16 vCPU-minutes."]}}